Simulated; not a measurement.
{"formula": "KHoBeF6", "space_group": "P2_1/m", "property": "core-level binding energy in X-ray photoemission", "of": {"line": "Be 1s"}, "method": {"name": "HSE06 without the valence electrons' spin–orbit coupling, with a core electron taken out of one atom in a supercell of 72 atoms, and the valence electrons relaxed (ΔSCF)", "program": "our DFT code", "known_error": "In our tests without moments, this calculation in HSE06 missed 25 measured lines of B to Ti by 0.45 eV on average, mostly on the low side."}, "notes": ["The hole leaves the supercell charged. Our DFT code adds 0.98 eV for its periodic images, with the electrons' permittivity of 2.1 to 2.2 that it gives in r²SCAN.", "Counted from the valence band's top, an energy tells as much of that top as of the atom's charge, and a spectrum that is counted from the Fermi level would lie higher.", "The 4f electrons of Ho are held in the core, so the line is counted from a valence band's top that leaves out their levels, though those may be the real crystal's highest filled ones.", "The energies are the calculation's own, with no measured line to set their scale. In the supercell, our DFT code's search for a lower state of the electrons was off. Satellites, vibrations and surfaces are left out.", "The remaining notes are on the crystal's structure and ground state.", "Ho is calculated as trivalent, with its 4f electrons held in the core, so their moment and levels are left out. Its PAW file is pslibrary's, regenerated with an added f projector that was set by agreement with VASP.", "The gap in r²SCAN is usually too narrow, but the 4f levels that are left out, above all Pr's and Tb's, can really lie inside a wide gap, and make the real one narrower still."], "values": {"binding_energy_from_the_valence_band_top_eV": 109.07, "counted_from": "the valence band's top"}, "structure": {"cell": {"a": 6.29, "b": 5.781, "c": 6.936, "beta": 112.89}, "sites": [["K", "2e", 0.0701, 0.25, 0.2078], ["Ho", "2e", 0.3867, 0.25, 0.8212], ["Be", "2e", 0.7668, 0.25, 0.5357], ["F", "2e", 0.5509, 0.25, 0.5856], ["F", "2e", 0.9878, 0.25, 0.7413], ["F", "4f", 0.2291, 0.5351, 0.5964], ["F", "4f", 0.3202, 0.5019, 0.0377]], "relaxed_in": "r²SCAN", "starting_structure": "a calculated one from the Materials Project"}, "ground_state": {"method": "r²SCAN", "program": "our DFT code", "energy_above_hull_meV_per_atom": 0, "magnetic_order_without_4f_moments": "none"}, "notes_on_the_results": {"notes": ["The same calculation in plain r²SCAN gives 110.58 eV. Part of that difference is the core's own, and alike in all of the element's crystals."]}, "run_times": {"this_property": ["Our DFT code, HSE06 single point (18 atoms, 36 k-points): 94 s on 16 vCPUs (AMD EPYC).", "Our DFT code, r²SCAN DFPT permittivity and Born charges with their ground state (18 atoms, 40 k-points): 77 s on 16 vCPUs (AMD EPYC).", "pydefect, image-charge correction: 2 s on 4 vCPUs (AMD EPYC).", "Our DFT code, HSE06 ΔSCF core-level binding energy from a ground state and a spin-polarised core-hole run (72 atoms, 9 k-points): 15 min on 32 vCPUs (AMD EPYC).", "Our DFT code, r²SCAN single point (18 atoms, 36 k-points): 12 s on 4 vCPUs (AMD EPYC).", "Our DFT code, r²SCAN ΔSCF core-level binding energy from a ground state and a spin-polarised core-hole run (72 atoms, 9 k-points): 89 s on 16 vCPUs (AMD EPYC).", "Together these used 9.2 vCPU-hours."]}}